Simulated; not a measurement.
{"formula": "BaSiO3", "space_group": "R-3m", "property": "point defect", "of": {"defect": "N on O's site", "site": ["O", "9e", 0.5, 0, 0]}, "method": {"name": "r²SCAN supercell at one k-point, searched from several starting structures in PBEsol, relaxed in VASP, given its energies by single points in our DFT code, corrected for its size, and set against HSE06's band edges", "program": "VASP 6.6.1 for the supercells' structures, with our DFT code for their energies, our DFT code for the band edges and the permittivity, and pydefect 0.10.1 for the correction", "known_error": "Twenty-four acceptors' levels were 0.26 eV from measured ones on average, and mostly too deep; formation energies were 0.5 eV off for Schottky and Frenkel pairs, nearly all in halides, and a like calculation of neutral oxygen vacancies was 0.8 eV off. All those tests but the oxygen vacancies' had VASP's energies for the supercells, and not our DFT code's. The cells weren't relaxed again in our DFT code, which would usually change the energies only slightly. A capture's relaxation and emission peak are more sensitive to that."}, "notes": ["Charges from +1 to −1 were calculated, in a supercell of 90 atoms whose images lie 10.8 Å apart. There, at one mean-value k-point, away from Γ, VASP relaxed twelve defect structures with PBEsol, and then, with r²SCAN, the best at each charge that the defect held. A relaxation stops, often at its first step in the second functional, once it is predicted to gain under 4 meV more in the first or 8 meV in the second, and that gain is counted. One that runs out of steps may have up to 50 meV left. The size correction (after Kumagai and Oba) uses a static permittivity of 17 to 27 by axis. Of two sites it is on the one that is lowest at a charge of −1, by 0.91 eV in PBEsol. Its other charges were started only there, and on another site its levels may differ.", "Each charge's spin was chosen at a k-point that splits degenerate levels, and in PBEsol unless another came close there, so a higher one may be the true one. Only the nearest neighbours are listed, so longer bonds may be left out. HSE06 often makes so wide a gap too narrow, by a few tenths of an eV or, in the widest, by over 2 eV, so levels may lie further from one edge or both than is given, and one just inside the true gap may be missed. The edges' error also passes into the formation energies of charged states, and of those with a shallow or localised carrier.", "The remaining notes are on the crystal's structure and ground state.", "A real form can lie above another if it is made at high pressure or temperature. DFT can also misrank two forms, as r²SCAN puts rutile above anatase, and hcp Co above bcc.", "The gap in r²SCAN is typically 20 to 30% too narrow, by our tests."], "caution": "Some of these results are doubtful; see the notes after them.", "structure": {"cell": {"a": 5.552, "c": 19.967}, "sites": [["Ba", "3a", 0, 0, 0], ["Ba", "6c", 0, 0, 0.2135], ["Si", "3b", 0, 0, 0.5], ["Si", "6c", 0, 0, 0.3806], ["O", "9e", 0.5, 0, 0], ["O", "18h", 0.1413, 0.8587, 0.5583]], "relaxed_in": "r²SCAN", "starting_structure": "a calculated one from the Materials Project"}, "values": {"host_band_gap_eV": 5.31, "stable_charges": [1, 0, -1], "transition_levels": [{"charges": "+1/0", "above_valence_band_eV": null, "below_conduction_band_eV": null}, {"charges": "0/-1", "above_valence_band_eV": 1.81, "below_conduction_band_eV": 3.5}], "formation_energy_with_fermi_level_at_valence_band_top_eV": {"+1": null, "0": 2.17, "-1": 3.98}, "formation_energy_with_fermi_level_in_mid_gap_eV": 1.32, "growth_for_these_energies": {"favours_the_defect": "most", "chemical_potentials_from_elements_at_0_K_eV": {"N": -1.03, "O": -3.7}, "in_equilibrium_with": ["the phases into which the crystal would decompose, in its place", "N₂ gas at 1000 K and 1 bar", "solid Ba₂SiO₄ from the Materials Project", "solid Ba₂Si₃O₈ from the Materials Project", "solid Ba₃Si₆O₁₂N₂ from the Materials Project"]}, "unpaired_electrons": {"+1": null, "0": 1, "-1": 0}, "capture_of_a_carrier": {"charge_before": 0, "captures": "electron", "zero_phonon_line_eV": 3.5, "relaxation_energy_eV": 1.31, "mean_phonon_energy_meV": 68, "huang_rhys_factor": 19.4, "classical_barrier_to_nonradiative_capture_eV": 0.92, "emission_peak_if_radiative_eV": 2.19, "emission_width_at_300_K_eV": 0.75}}, "ground_state": {"method": "r²SCAN", "program": "our DFT code", "energy_above_hull_meV_per_atom": 256, "magnetic_order": "none"}, "notes_on_the_results": {"notes": ["Aligned by the mean electrostatic potential, HSE06's valence-band top lies 0.88 eV below r²SCAN's, and its conduction-band bottom 0.17 eV above r²SCAN's, whose gap is 4.26 eV with the supercell's settings. Unless it is said below, a deep level stays put while those edges move, so its depth changes by that edge's shift.", "The formation energies and levels are from single points in our DFT code with r²SCAN, at the same k-point, on the structures that VASP relaxed: the perfect cell's and the defect's at charges of +1, 0 and −1. The elements' energies are our DFT code's too, as the chemical potentials are. The structures, the spins, the orbitals that decide which states count and the relaxation that follows a capture are VASP's. So are r²SCAN's own gap and band edges above, and the energy by which the perfect crystal traps a carrier, which therefore compares only roughly with the energies here.", "At a charge of −1, it has 2 Si at 1.75 Å, where O had 2 Si at 1.86 Å. At a charge of 0, with one unpaired electron and 72% of the atoms' spin on one N, it has 2 Si at 1.88 Å and 2 Ba at 2.79 Å, where O had 2 Si at 1.86 Å and 2 Ba at 2.78 Å. At a charge of +1, with two unpaired electrons and 68% of the atoms' spin on one N, it has 2 Si at 1.99 Å and 2 Ba at 2.82 Å, where O had 2 Si at 1.86 Å and 2 Ba at 2.78 Å.", "These energies put the crystal 236 meV per atom above its competing phases of other formulas, so it is taken as level with them, which narrows the chemical potentials' range or fixes them.", "At a charge of 0 the defect can capture an electron from the conduction-band bottom, which frees 3.50 eV. The atoms then move, by 2.1 amu^½ Å in mass-weighted distance, and give 1.31 eV to phonons, so the emission peaks at 2.19 eV. Of that relaxation, 0.43 eV is the correction for the cell's size, mostly for the ions' polarisation beyond it. The motion and its forces are only those within the cell. By the forces that set off that motion, the phonons' mean energy is 68 meV, and so the Huang–Rhys factor is 19. That makes the band 0.70 eV wide at half its height in the cold, and 0.75 eV at 300 K. The two states' parabolas cross 0.92 eV up, which is the classical barrier to capture without light. Any error in HSE06's gap passes into these energies. Stiff modes rule the phonons' mean energy, so the Huang–Rhys factor is a lower bound. The electron is taken from its band's edge, though by this method it first traps itself in this crystal, by 1.12 eV, which would lower the zero-phonon line by as much. In our tests in GaN, this method's emission peaks were 0.15 to 0.9 eV too low.", "N₂ and O₂ are taken as no richer than at 1000 K and 1 bar, and all else is at 0 K. With the Fermi level less than 1.34 eV below the conduction-band bottom its energy is below zero, so it would form until it had pushed the Fermi level back. No growth is in equilibrium with so unstable a crystal. Its own atoms' chemical potentials are on average 0.24 eV higher than those that are used, and one element's may be many times that, which would shift the formation energies, but not the levels.", "With two or more holes, this defect may have a lower structure than the search found, since the atoms around it can then bond or move in more ways than were tried. So the values that this is likeliest to change aren't given, and the others are for the structures that were found.", "The remaining notes are on the crystal's structure and ground state.", "The crystal lies 256 meV per atom above another structure of this formula, one from the Materials Project in space group C2/c."]}, "run_times": {"this_property": ["Our DFT code, r²SCAN single point (15 atoms, 4×4×4 k-mesh): 9 s on 4 vCPUs (AMD EPYC).", "Our DFT code, HSE06 single point with band energies (15 atoms, 36 k-points, bands at 1 k-point): 25 s on 16 vCPUs (AMD EPYC).", "Our DFT code, r²SCAN single point with band energies (15 atoms, 128 k-points, bands at 4 k-points): 8 s on 4 vCPUs (AMD EPYC).", "Our DFT code, r²SCAN DFPT Γ-point phonons, permittivity and Born charges with their ground state (15 atoms, 4×4×4 k-mesh, further k-points of its own for the field's response): 27 s on 16 vCPUs (AMD EPYC).", "pydefect, finite-size charge corrections, 13 runs: 2 to 3 s each on 4 vCPUs, summing to 34 s.", "Our DFT code, r²SCAN single point, 4 runs (90 atoms, 1 k-point): from 22 s to 1.8 min (spin-polarised, charged cell) on 4 vCPUs (Intel Xeon), summing to 4.0 min.", "Its runs, timed or not, include those on the perfect crystal, and any on an element, but not those behind its hull of competing phases."]}}